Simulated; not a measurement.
{"series": "A film of polar (Pca2₁) Hf₀.₅Zr₀.₅O₂ (001), 8 cation planes thick, at the polar bulk's lattice, between Si-ended CoSi₂(001) electrodes", "what_changes": "the foreign atoms at the top face", "about": "These values are gathered from the members' own records, and the series may have further members that aren't given here. A pair of members is compared in the methods that have both. The methods disagree on it if two put it in opposite orders, each by more than any stated margin, and it's otherwise too close to tell if one is within that margin. Signs are counted likewise. A percentage is null where the mean size is within the margin. Agreement between methods doesn't show that they're right.", "quantities": [{"quantity": "the electron barrier at the top electrode, with the polarisation pointing towards it, with HSE06's band edges, in eV", "methods_and_checks": ["Each is a shorted, periodic stack at 0 K, relaxed in r²SCAN+rVV10 in VASP from one domain, with interfaces that the learned potential PET-MAD proposed. The other methods are single points on that structure. The electrodes are strained onto the film, by amounts and in cells that can differ between members. An alloy is one ordered arrangement. A stack with an electrode of pure Fe, Co or Ni has collinear spin, and any other has no spin, even if it's magnetic. A barrier is the distance from the Fermi level to the film's band edge, extrapolated to its outermost cations along the straight line of the electrostatic potential at its middle's atoms, whose slope is the field. In a polar (001) fluorite that line is fitted with a tail from each face, which falls to 31% a plane, so its field is the one that the middle would have without the faces' distortions. The values with HSE06's edges are r²SCAN+rVV10's, moved by HSE06's shift of the edge in the film's bulk, so for one bulk their changes are r²SCAN+rVV10's own. These ideal interfaces miss our marks against measured ones, which are rough, oxidised and full of defects. Our 52 barriers with HSE06's edges are a mean of 0.6 eV (28%) off, counting three that we couldn't calculate as wholly wrong, and their changes between electrodes 0.47 eV (94%), with 71% of signs right. In GaN the Fermi level always came out too near the valence band, by up to 1.2 eV. In our own tests, HSE06 in the whole stack differed from its edges alone by a mean of 0.15 eV, and by up to 0.7 (25%). An electrode twice as thick moved two stacks' barriers by up to 0.07 eV (3%), and Quantum ESPRESSO matched VASP's PBEsol barriers to a mean of 0.01 eV (under 1%). Faces of nearly the same energy can have very different barriers, and the search can miss a lower one. Between HfO₂, Hf₀.₅Zr₀.₅O₂ and ZrO₂ on one electrode, beyond the usual shift between those films, 30% of the barriers differed by over 0.25 eV (14% of their mean), and the worst by 2.5 eV, which can reverse the change on switching. So such a difference may come from the face that was found, and not from the film or electrode."], "members": [{"member": "1/2 F added for each outermost cation", "note": "It has doubts on a distorted electrode.", "HSE06's edges on r²SCAN+rVV10's line-up": 1.94}, {"member": "1/2 H added for each outermost cation", "HSE06's edges on r²SCAN+rVV10's line-up": 1.4}, {"member": "1/2 N added for each outermost cation", "note": "The film is reconstructed at the face that the polarisation points towards, which can move a barrier by several tenths of an eV.", "HSE06's edges on r²SCAN+rVV10's line-up": 1.41}, {"member": "1/2 O added and 1/2 H added for each outermost cation", "note": "It has doubts on a distorted electrode and a barrier that electrons in the film probably pin.", "HSE06's edges on r²SCAN+rVV10's line-up": 0.8}, {"member": "1/2 O removed and 1/2 F added for each outermost cation", "HSE06's edges on r²SCAN+rVV10's line-up": 2.29}, {"member": "1/2 O removed and 1/2 N added for each outermost cation", "note": "It has doubts on the k-mesh.", "HSE06's edges on r²SCAN+rVV10's line-up": 2.45}, {"member": "no change", "HSE06's edges on r²SCAN+rVV10's line-up": 1.93}]}, {"quantity": "the electron barrier at the top electrode, with the polarisation pointing towards it, in eV", "methods_and_checks": ["Each is a shorted, periodic stack at 0 K, relaxed in r²SCAN+rVV10 in VASP from one domain, with interfaces that the learned potential PET-MAD proposed. The other methods are single points on that structure. The electrodes are strained onto the film, by amounts and in cells that can differ between members. An alloy is one ordered arrangement. A stack with an electrode of pure Fe, Co or Ni has collinear spin, and any other has no spin, even if it's magnetic. A barrier is the distance from the Fermi level to the film's band edge, extrapolated to its outermost cations along the straight line of the electrostatic potential at its middle's atoms, whose slope is the field. In a polar (001) fluorite that line is fitted with a tail from each face, which falls to 31% a plane, so its field is the one that the middle would have without the faces' distortions. These ideal interfaces miss our marks against measured ones, which are rough, oxidised and full of defects. Our 52 barriers with HSE06's edges are a mean of 0.6 eV (28%) off, counting three that we couldn't calculate as wholly wrong, and their changes between electrodes 0.47 eV (94%), with 71% of signs right. In GaN the Fermi level always came out too near the valence band, by up to 1.2 eV. In our own tests, HSE06 in the whole stack differed from its edges alone by a mean of 0.15 eV, and by up to 0.7 (25%). An electrode twice as thick moved two stacks' barriers by up to 0.07 eV (3%), and Quantum ESPRESSO matched VASP's PBEsol barriers to a mean of 0.01 eV (under 1%). Faces of nearly the same energy can have very different barriers, and the search can miss a lower one. Between HfO₂, Hf₀.₅Zr₀.₅O₂ and ZrO₂ on one electrode, beyond the usual shift between those films, 30% of the barriers differed by over 0.25 eV (14% of their mean), and the worst by 2.5 eV, which can reverse the change on switching. So such a difference may come from the face that was found, and not from the film or electrode."], "members": [{"member": "1/2 F added for each outermost cation", "note": "It has doubts on a distorted electrode.", "r²SCAN+rVV10": 1.52, "PBEsol": 1.28, "LDA": 1.23, "RPBE": 1.36, "TASK": 1.88}, {"member": "1/2 H added for each outermost cation", "r²SCAN+rVV10": 0.98, "PBEsol": 0.83, "LDA": 0.79, "RPBE": 0.87, "TASK": 1.25}, {"member": "1/2 N added for each outermost cation", "note": "The film is reconstructed at the face that the polarisation points towards, which can move a barrier by several tenths of an eV.", "r²SCAN+rVV10": 0.99, "PBEsol": 0.81, "LDA": 0.74, "RPBE": 0.88, "TASK": 1.3}, {"member": "1/2 O added and 1/2 H added for each outermost cation", "note": "It has doubts on a distorted electrode and a barrier that electrons in the film probably pin.", "r²SCAN+rVV10": 0.38, "PBEsol": 0.36, "LDA": 0.34, "RPBE": 0.32, "TASK": 0.48}, {"member": "1/2 O removed and 1/2 F added for each outermost cation", "r²SCAN+rVV10": 1.87, "PBEsol": 1.58, "LDA": 1.52, "RPBE": 1.67, "TASK": 2.28}, {"member": "1/2 O removed and 1/2 N added for each outermost cation", "note": "It has doubts on the k-mesh.", "r²SCAN+rVV10": 2.03, "PBEsol": 1.76, "LDA": 1.7, "RPBE": 1.85, "TASK": 2.43}, {"member": "no change", "r²SCAN+rVV10": 1.51, "PBEsol": 1.28, "LDA": 1.21, "RPBE": 1.35, "TASK": 1.88}], "agreement": {"margin": 0.05, "all methods": {"on_each_member's_sign": {"agree": 7, "disagree": 0}, "on_each_pair's_order": {"agree": 19, "disagree": 0, "too_close_to_tell": 2}}, "PBEsol against r²SCAN+rVV10": {"on_each_member's_sign": {"agree": 7, "disagree": 0}, "on_each_pair's_order": {"agree": 19, "disagree": 0, "too_close_to_tell": 2}, "mean_difference": -0.197, "mean_absolute_difference_as_percent_of_the_mean_size": 14.9, "mean_absolute_difference_in_changes_between_members_as_percent_of_their_mean_size": 15.3}, "LDA against r²SCAN+rVV10": {"on_each_member's_sign": {"agree": 7, "disagree": 0}, "on_each_pair's_order": {"agree": 19, "disagree": 0, "too_close_to_tell": 2}, "mean_difference": -0.25, "mean_absolute_difference_as_percent_of_the_mean_size": 18.9, "mean_absolute_difference_in_changes_between_members_as_percent_of_their_mean_size": 17.4}, "RPBE against r²SCAN+rVV10": {"on_each_member's_sign": {"agree": 7, "disagree": 0}, "on_each_pair's_order": {"agree": 19, "disagree": 0, "too_close_to_tell": 2}, "mean_difference": -0.14, "mean_absolute_difference_as_percent_of_the_mean_size": 10.6, "mean_absolute_difference_in_changes_between_members_as_percent_of_their_mean_size": 8.4}, "TASK against r²SCAN+rVV10": {"on_each_member's_sign": {"agree": 7, "disagree": 0}, "on_each_pair's_order": {"agree": 19, "disagree": 0, "too_close_to_tell": 2}, "mean_difference": 0.317, "mean_absolute_difference_as_percent_of_the_mean_size": 23.9, "mean_absolute_difference_in_changes_between_members_as_percent_of_their_mean_size": 17.2}}}, {"quantity": "the electron barrier at the top electrode, with the polarisation pointing away from it, with HSE06's band edges, in eV", "methods_and_checks": ["Each is a shorted, periodic stack at 0 K, relaxed in r²SCAN+rVV10 in VASP from one domain, with interfaces that the learned potential PET-MAD proposed. The other methods are single points on that structure. The electrodes are strained onto the film, by amounts and in cells that can differ between members. An alloy is one ordered arrangement. A stack with an electrode of pure Fe, Co or Ni has collinear spin, and any other has no spin, even if it's magnetic. A barrier is the distance from the Fermi level to the film's band edge, extrapolated to its outermost cations along the straight line of the electrostatic potential at its middle's atoms, whose slope is the field. In a polar (001) fluorite that line is fitted with a tail from each face, which falls to 31% a plane, so its field is the one that the middle would have without the faces' distortions. The values with HSE06's edges are r²SCAN+rVV10's, moved by HSE06's shift of the edge in the film's bulk, so for one bulk their changes are r²SCAN+rVV10's own. These ideal interfaces miss our marks against measured ones, which are rough, oxidised and full of defects. Our 52 barriers with HSE06's edges are a mean of 0.6 eV (28%) off, counting three that we couldn't calculate as wholly wrong, and their changes between electrodes 0.47 eV (94%), with 71% of signs right. In GaN the Fermi level always came out too near the valence band, by up to 1.2 eV. In our own tests, HSE06 in the whole stack differed from its edges alone by a mean of 0.15 eV, and by up to 0.7 (25%). An electrode twice as thick moved two stacks' barriers by up to 0.07 eV (3%), and Quantum ESPRESSO matched VASP's PBEsol barriers to a mean of 0.01 eV (under 1%). Faces of nearly the same energy can have very different barriers, and the search can miss a lower one. Between HfO₂, Hf₀.₅Zr₀.₅O₂ and ZrO₂ on one electrode, beyond the usual shift between those films, 30% of the barriers differed by over 0.25 eV (14% of their mean), and the worst by 2.5 eV, which can reverse the change on switching. So such a difference may come from the face that was found, and not from the film or electrode."], "members": [{"member": "1/2 F added for each outermost cation", "note": "It has doubts on a distorted electrode.", "HSE06's edges on r²SCAN+rVV10's line-up": 1.98}, {"member": "1/2 H added for each outermost cation", "HSE06's edges on r²SCAN+rVV10's line-up": 1.81}, {"member": "1/2 N added for each outermost cation", "note": "The film is reconstructed at the face that the polarisation points towards, which can move a barrier by several tenths of an eV.", "HSE06's edges on r²SCAN+rVV10's line-up": 1.62}, {"member": "1/2 O added and 1/2 H added for each outermost cation", "note": "It has doubts on a distorted electrode and a barrier that electrons in the film probably pin.", "HSE06's edges on r²SCAN+rVV10's line-up": 2.86}, {"member": "1/2 O removed and 1/2 F added for each outermost cation", "HSE06's edges on r²SCAN+rVV10's line-up": 1.61}, {"member": "1/2 O removed and 1/2 N added for each outermost cation", "note": "It has doubts on the k-mesh.", "HSE06's edges on r²SCAN+rVV10's line-up": 1.94}, {"member": "no change", "HSE06's edges on r²SCAN+rVV10's line-up": 1.97}]}, {"quantity": "the electron barrier at the top electrode, with the polarisation pointing away from it, in eV", "methods_and_checks": ["Each is a shorted, periodic stack at 0 K, relaxed in r²SCAN+rVV10 in VASP from one domain, with interfaces that the learned potential PET-MAD proposed. The other methods are single points on that structure. The electrodes are strained onto the film, by amounts and in cells that can differ between members. An alloy is one ordered arrangement. A stack with an electrode of pure Fe, Co or Ni has collinear spin, and any other has no spin, even if it's magnetic. A barrier is the distance from the Fermi level to the film's band edge, extrapolated to its outermost cations along the straight line of the electrostatic potential at its middle's atoms, whose slope is the field. In a polar (001) fluorite that line is fitted with a tail from each face, which falls to 31% a plane, so its field is the one that the middle would have without the faces' distortions. These ideal interfaces miss our marks against measured ones, which are rough, oxidised and full of defects. Our 52 barriers with HSE06's edges are a mean of 0.6 eV (28%) off, counting three that we couldn't calculate as wholly wrong, and their changes between electrodes 0.47 eV (94%), with 71% of signs right. In GaN the Fermi level always came out too near the valence band, by up to 1.2 eV. In our own tests, HSE06 in the whole stack differed from its edges alone by a mean of 0.15 eV, and by up to 0.7 (25%). An electrode twice as thick moved two stacks' barriers by up to 0.07 eV (3%), and Quantum ESPRESSO matched VASP's PBEsol barriers to a mean of 0.01 eV (under 1%). Faces of nearly the same energy can have very different barriers, and the search can miss a lower one. Between HfO₂, Hf₀.₅Zr₀.₅O₂ and ZrO₂ on one electrode, beyond the usual shift between those films, 30% of the barriers differed by over 0.25 eV (14% of their mean), and the worst by 2.5 eV, which can reverse the change on switching. So such a difference may come from the face that was found, and not from the film or electrode."], "members": [{"member": "1/2 F added for each outermost cation", "note": "It has doubts on a distorted electrode.", "r²SCAN+rVV10": 1.55, "PBEsol": 1.28, "LDA": 1.2, "RPBE": 1.37, "TASK": 1.94}, {"member": "1/2 H added for each outermost cation", "r²SCAN+rVV10": 1.39, "PBEsol": 1.13, "LDA": 1.05, "RPBE": 1.21, "TASK": 1.76}, {"member": "1/2 N added for each outermost cation", "note": "The film is reconstructed at the face that the polarisation points towards, which can move a barrier by several tenths of an eV.", "r²SCAN+rVV10": 1.19, "PBEsol": 1.01, "LDA": 0.95, "RPBE": 1.06, "TASK": 1.44}, {"member": "1/2 O added and 1/2 H added for each outermost cation", "note": "It has doubts on a distorted electrode and a barrier that electrons in the film probably pin.", "r²SCAN+rVV10": 2.43, "PBEsol": 2.05, "LDA": 1.99, "RPBE": 2.16, "TASK": 2.9}, {"member": "1/2 O removed and 1/2 F added for each outermost cation", "r²SCAN+rVV10": 1.19, "PBEsol": 0.96, "LDA": 0.9, "RPBE": 1.03, "TASK": 1.51}, {"member": "1/2 O removed and 1/2 N added for each outermost cation", "note": "It has doubts on the k-mesh.", "r²SCAN+rVV10": 1.52, "PBEsol": 1.28, "LDA": 1.21, "RPBE": 1.35, "TASK": 1.89}, {"member": "no change", "r²SCAN+rVV10": 1.55, "PBEsol": 1.3, "LDA": 1.22, "RPBE": 1.37, "TASK": 1.88}], "agreement": {"margin": 0.05, "all methods": {"on_each_member's_sign": {"agree": 7, "disagree": 0}, "on_each_pair's_order": {"agree": 17, "disagree": 0, "too_close_to_tell": 4}}, "PBEsol against r²SCAN+rVV10": {"on_each_member's_sign": {"agree": 7, "disagree": 0}, "on_each_pair's_order": {"agree": 17, "disagree": 0, "too_close_to_tell": 4}, "mean_difference": -0.259, "mean_absolute_difference_as_percent_of_the_mean_size": 16.7, "mean_absolute_difference_in_changes_between_members_as_percent_of_their_mean_size": 15.2}, "LDA against r²SCAN+rVV10": {"on_each_member's_sign": {"agree": 7, "disagree": 0}, "on_each_pair's_order": {"agree": 17, "disagree": 0, "too_close_to_tell": 4}, "mean_difference": -0.329, "mean_absolute_difference_as_percent_of_the_mean_size": 21.3, "mean_absolute_difference_in_changes_between_members_as_percent_of_their_mean_size": 16.3}, "RPBE against r²SCAN+rVV10": {"on_each_member's_sign": {"agree": 7, "disagree": 0}, "on_each_pair's_order": {"agree": 17, "disagree": 0, "too_close_to_tell": 4}, "mean_difference": -0.181, "mean_absolute_difference_as_percent_of_the_mean_size": 11.7, "mean_absolute_difference_in_changes_between_members_as_percent_of_their_mean_size": 10.2}, "TASK against r²SCAN+rVV10": {"on_each_member's_sign": {"agree": 7, "disagree": 0}, "on_each_pair's_order": {"agree": 17, "disagree": 0, "too_close_to_tell": 4}, "mean_difference": 0.357, "mean_absolute_difference_as_percent_of_the_mean_size": 23.1, "mean_absolute_difference_in_changes_between_members_as_percent_of_their_mean_size": 18.3}}}, {"quantity": "the upward polarisation in the film's middle, as a share of the bulk's at the same strain, after relaxing from the upward state", "methods_and_checks": ["Each is a shorted, periodic stack at 0 K, relaxed in r²SCAN+rVV10 in VASP from one domain, with interfaces that the learned potential PET-MAD proposed. The other methods are single points on that structure. The electrodes are strained onto the film, by amounts and in cells that can differ between members. An alloy is one ordered arrangement. A stack with an electrode of pure Fe, Co or Ni has collinear spin, and any other has no spin, even if it's magnetic. The barriers' changes on switching also miss our mark. Eight are a mean of 0.7 eV (130%) from measured ones, which is worse than guessing no change. SrRuO₃'s screening length on BaTiO₃ is 2.1 and 3.4 times two measured ones. An electrode twice as thick moved two stacks' changes by 0.05 eV (14 and 10%). Faces of nearly the same energy can have very different barriers, and the search can miss a lower one. Between HfO₂, Hf₀.₅Zr₀.₅O₂ and ZrO₂ on one electrode, beyond the usual shift between those films, 30% of the barriers differed by over 0.25 eV (14% of their mean), and the worst by 2.5 eV, which can reverse the change on switching. So such a difference may come from the face that was found, and not from the film or electrode."], "members": [{"member": "1/2 F added for each outermost cation", "note": "It has doubts on a distorted electrode.", "r²SCAN+rVV10": 1.0}, {"member": "1/2 H added for each outermost cation", "r²SCAN+rVV10": 0.92}, {"member": "1/2 N added for each outermost cation", "note": "The film is reconstructed at the face that the polarisation points towards, which can move a barrier by several tenths of an eV.", "r²SCAN+rVV10": 0.92}, {"member": "1/2 O added and 1/2 H added for each outermost cation", "note": "It has doubts on a distorted electrode and a barrier that electrons in the film probably pin.", "r²SCAN+rVV10": 0.82}, {"member": "1/2 O removed and 1/2 F added for each outermost cation", "r²SCAN+rVV10": 1.05}, {"member": "1/2 O removed and 1/2 N added for each outermost cation", "note": "It has doubts on the k-mesh.", "r²SCAN+rVV10": 1.07}, {"member": "no change", "r²SCAN+rVV10": 1.01}]}, {"quantity": "the downward polarisation in the film's middle, as a share of the bulk's at the same strain, after relaxing from the downward state", "methods_and_checks": ["Each is a shorted, periodic stack at 0 K, relaxed in r²SCAN+rVV10 in VASP from one domain, with interfaces that the learned potential PET-MAD proposed. The other methods are single points on that structure. The electrodes are strained onto the film, by amounts and in cells that can differ between members. An alloy is one ordered arrangement. A stack with an electrode of pure Fe, Co or Ni has collinear spin, and any other has no spin, even if it's magnetic. The barriers' changes on switching also miss our mark. Eight are a mean of 0.7 eV (130%) from measured ones, which is worse than guessing no change. SrRuO₃'s screening length on BaTiO₃ is 2.1 and 3.4 times two measured ones. An electrode twice as thick moved two stacks' changes by 0.05 eV (14 and 10%). Faces of nearly the same energy can have very different barriers, and the search can miss a lower one. Between HfO₂, Hf₀.₅Zr₀.₅O₂ and ZrO₂ on one electrode, beyond the usual shift between those films, 30% of the barriers differed by over 0.25 eV (14% of their mean), and the worst by 2.5 eV, which can reverse the change on switching. So such a difference may come from the face that was found, and not from the film or electrode."], "members": [{"member": "1/2 F added for each outermost cation", "note": "It has doubts on a distorted electrode.", "r²SCAN+rVV10": 1.0}, {"member": "1/2 H added for each outermost cation", "r²SCAN+rVV10": 1.02}, {"member": "1/2 N added for each outermost cation", "note": "The film is reconstructed at the face that the polarisation points towards, which can move a barrier by several tenths of an eV.", "r²SCAN+rVV10": 1.06}, {"member": "1/2 O added and 1/2 H added for each outermost cation", "note": "It has doubts on a distorted electrode and a barrier that electrons in the film probably pin.", "r²SCAN+rVV10": 0.85}, {"member": "1/2 O removed and 1/2 F added for each outermost cation", "r²SCAN+rVV10": 1.05}, {"member": "1/2 O removed and 1/2 N added for each outermost cation", "note": "It has doubts on the k-mesh.", "r²SCAN+rVV10": 1.01}]}, {"quantity": "the top electrode's electron barrier with the polarisation pointing away from it, less that with it pointing towards it, in eV", "methods_and_checks": ["Each is a shorted, periodic stack at 0 K, relaxed in r²SCAN+rVV10 in VASP from one domain, with interfaces that the learned potential PET-MAD proposed. The other methods are single points on that structure. The electrodes are strained onto the film, by amounts and in cells that can differ between members. An alloy is one ordered arrangement. A stack with an electrode of pure Fe, Co or Ni has collinear spin, and any other has no spin, even if it's magnetic. A barrier is the distance from the Fermi level to the film's band edge, extrapolated to its outermost cations along the straight line of the electrostatic potential at its middle's atoms, whose slope is the field. In a polar (001) fluorite that line is fitted with a tail from each face, which falls to 31% a plane, so its field is the one that the middle would have without the faces' distortions. A cubic electrode on a perovskite starts from one registry in both polarities, and otherwise each polarity has its own lowest interfaces. A change in their bonding can outweigh the imperfect screening, and reverse the sign. The barriers' changes on switching also miss our mark. Eight are a mean of 0.7 eV (130%) from measured ones, which is worse than guessing no change. SrRuO₃'s screening length on BaTiO₃ is 2.1 and 3.4 times two measured ones. An electrode twice as thick moved two stacks' changes by 0.05 eV (14 and 10%). Faces of nearly the same energy can have very different barriers, and the search can miss a lower one. Between HfO₂, Hf₀.₅Zr₀.₅O₂ and ZrO₂ on one electrode, beyond the usual shift between those films, 30% of the barriers differed by over 0.25 eV (14% of their mean), and the worst by 2.5 eV, which can reverse the change on switching. So such a difference may come from the face that was found, and not from the film or electrode."], "members": [{"member": "1/2 F added for each outermost cation", "note": "It has doubts on a distorted electrode.", "r²SCAN+rVV10": 0.03, "PBEsol": 0.0, "LDA": -0.03, "RPBE": 0.01, "TASK": 0.07}, {"member": "1/2 H added for each outermost cation", "r²SCAN+rVV10": 0.41, "PBEsol": 0.3, "LDA": 0.26, "RPBE": 0.34, "TASK": 0.51}, {"member": "1/2 N added for each outermost cation", "note": "The film is reconstructed at the face that the polarisation points towards, which can move a barrier by several tenths of an eV.", "r²SCAN+rVV10": 0.21, "PBEsol": 0.2, "LDA": 0.21, "RPBE": 0.19, "TASK": 0.14}, {"member": "1/2 O added and 1/2 H added for each outermost cation", "note": "It has doubts on a distorted electrode and a barrier that electrons in the film probably pin.", "r²SCAN+rVV10": 2.06, "PBEsol": 1.69, "LDA": 1.65, "RPBE": 1.84, "TASK": 2.43}, {"member": "1/2 O removed and 1/2 F added for each outermost cation", "r²SCAN+rVV10": -0.68, "PBEsol": -0.62, "LDA": -0.62, "RPBE": -0.64, "TASK": -0.77}, {"member": "1/2 O removed and 1/2 N added for each outermost cation", "note": "It has doubts on the k-mesh.", "r²SCAN+rVV10": -0.5, "PBEsol": -0.49, "LDA": -0.49, "RPBE": -0.5, "TASK": -0.54}, {"member": "no change", "r²SCAN+rVV10": 0.04, "PBEsol": 0.02, "LDA": 0.0, "RPBE": 0.02, "TASK": 0.0}], "agreement": {"margin": 0.05, "all methods": {"on_each_member's_sign": {"agree": 5, "disagree": 0, "too_close_to_tell": 2}, "on_each_pair's_order": {"agree": 19, "disagree": 0, "too_close_to_tell": 2}}, "PBEsol against r²SCAN+rVV10": {"on_each_member's_sign": {"agree": 5, "disagree": 0, "too_close_to_tell": 2}, "on_each_pair's_order": {"agree": 20, "disagree": 0, "too_close_to_tell": 1}, "mean_difference": -0.0671, "mean_absolute_difference_as_percent_of_the_mean_size": 15.5, "mean_absolute_difference_in_changes_between_members_as_percent_of_their_mean_size": 15.2}, "LDA against r²SCAN+rVV10": {"on_each_member's_sign": {"agree": 5, "disagree": 0, "too_close_to_tell": 2}, "on_each_pair's_order": {"agree": 19, "disagree": 0, "too_close_to_tell": 2}, "mean_difference": -0.0843, "mean_absolute_difference_as_percent_of_the_mean_size": 18.6, "mean_absolute_difference_in_changes_between_members_as_percent_of_their_mean_size": 17.5}, "RPBE against r²SCAN+rVV10": {"on_each_member's_sign": {"agree": 5, "disagree": 0, "too_close_to_tell": 2}, "on_each_pair's_order": {"agree": 20, "disagree": 0, "too_close_to_tell": 1}, "mean_difference": -0.0443, "mean_absolute_difference_as_percent_of_the_mean_size": 9.9, "mean_absolute_difference_in_changes_between_members_as_percent_of_their_mean_size": 9.0}, "TASK against r²SCAN+rVV10": {"on_each_member's_sign": {"agree": 5, "disagree": 0, "too_close_to_tell": 2}, "on_each_pair's_order": {"agree": 20, "disagree": 0, "too_close_to_tell": 1}, "mean_difference": 0.0386, "mean_absolute_difference_as_percent_of_the_mean_size": 19.1, "mean_absolute_difference_in_changes_between_members_as_percent_of_their_mean_size": 17.6}}}, {"quantity": "the top electrode's effective screening length, in Å", "methods_and_checks": ["Each is a shorted, periodic stack at 0 K, relaxed in r²SCAN+rVV10 in VASP from one domain, with interfaces that the learned potential PET-MAD proposed. The other methods are single points on that structure. The electrodes are strained onto the film, by amounts and in cells that can differ between members. An alloy is one ordered arrangement. A stack with an electrode of pure Fe, Co or Ni has collinear spin, and any other has no spin, even if it's magnetic. A barrier is the distance from the Fermi level to the film's band edge, extrapolated to its outermost cations along the straight line of the electrostatic potential at its middle's atoms, whose slope is the field. In a polar (001) fluorite that line is fitted with a tail from each face, which falls to 31% a plane, so its field is the one that the middle would have without the faces' distortions. The effective screening length is ε₀ times the barrier's change on switching, over the displacement field's. A cubic electrode on a perovskite starts from one registry in both polarities, and otherwise each polarity has its own lowest interfaces. A change in their bonding can outweigh the imperfect screening, and reverse the sign. The barriers' changes on switching also miss our mark. Eight are a mean of 0.7 eV (130%) from measured ones, which is worse than guessing no change. SrRuO₃'s screening length on BaTiO₃ is 2.1 and 3.4 times two measured ones. An electrode twice as thick moved two stacks' changes by 0.05 eV (14 and 10%). Faces of nearly the same energy can have very different barriers, and the search can miss a lower one. Between HfO₂, Hf₀.₅Zr₀.₅O₂ and ZrO₂ on one electrode, beyond the usual shift between those films, 30% of the barriers differed by over 0.25 eV (14% of their mean), and the worst by 2.5 eV, which can reverse the change on switching. So such a difference may come from the face that was found, and not from the film or electrode."], "members": [{"member": "1/2 F added for each outermost cation", "note": "It has doubts on a distorted electrode.", "r²SCAN+rVV10": 0.003}, {"member": "1/2 H added for each outermost cation", "r²SCAN+rVV10": 0.034}, {"member": "1/2 N added for each outermost cation", "note": "The film is reconstructed at the face that the polarisation points towards, which can move a barrier by several tenths of an eV.", "r²SCAN+rVV10": 0.017}, {"member": "1/2 O added and 1/2 H added for each outermost cation", "note": "It has doubts on a distorted electrode and a barrier that electrons in the film probably pin.", "r²SCAN+rVV10": 0.21}, {"member": "1/2 O removed and 1/2 F added for each outermost cation", "r²SCAN+rVV10": -0.052}, {"member": "1/2 O removed and 1/2 N added for each outermost cation", "note": "It has doubts on the k-mesh.", "r²SCAN+rVV10": -0.039}, {"member": "no change", "r²SCAN+rVV10": 0.003}]}, {"quantity": "the built-in voltage, as the top's electron barrier less the bottom's at no displacement field, in V", "methods_and_checks": ["Each is a shorted, periodic stack at 0 K, relaxed in r²SCAN+rVV10 in VASP from one domain, with interfaces that the learned potential PET-MAD proposed. The other methods are single points on that structure. The electrodes are strained onto the film, by amounts and in cells that can differ between members. An alloy is one ordered arrangement. A stack with an electrode of pure Fe, Co or Ni has collinear spin, and any other has no spin, even if it's magnetic. A barrier is the distance from the Fermi level to the film's band edge, extrapolated to its outermost cations along the straight line of the electrostatic potential at its middle's atoms, whose slope is the field. In a polar (001) fluorite that line is fitted with a tail from each face, which falls to 31% a plane, so its field is the one that the middle would have without the faces' distortions. The four built-in voltages that we checked against measurements were a mean of 1.3 V (about 190%) off, and two had the wrong sign. Faces of nearly the same energy can have very different barriers, and the search can miss a lower one. Between HfO₂, Hf₀.₅Zr₀.₅O₂ and ZrO₂ on one electrode, beyond the usual shift between those films, 30% of the barriers differed by over 0.25 eV (14% of their mean), and the worst by 2.5 eV, which can reverse the change on switching. So such a difference may come from the face that was found, and not from the film or electrode."], "members": [{"member": "1/2 F added for each outermost cation", "note": "It has doubts on a distorted electrode.", "r²SCAN+rVV10": -0.01, "PBEsol": -0.02, "LDA": -0.01, "RPBE": -0.01, "TASK": 0.0}, {"member": "1/2 H added for each outermost cation", "r²SCAN+rVV10": -0.32, "PBEsol": -0.28, "LDA": -0.27, "RPBE": -0.29, "TASK": -0.36}, {"member": "1/2 N added for each outermost cation", "note": "The film is reconstructed at the face that the polarisation points towards, which can move a barrier by several tenths of an eV.", "r²SCAN+rVV10": -0.41, "PBEsol": -0.34, "LDA": -0.35, "RPBE": -0.37, "TASK": -0.47}, {"member": "1/2 O added and 1/2 H added for each outermost cation", "note": "It has doubts on a distorted electrode and a barrier that electrons in the film probably pin.", "r²SCAN+rVV10": -0.11, "PBEsol": -0.07, "LDA": -0.04, "RPBE": -0.11, "TASK": -0.17}, {"member": "1/2 O removed and 1/2 F added for each outermost cation", "r²SCAN+rVV10": -0.04, "PBEsol": -0.04, "LDA": -0.03, "RPBE": -0.04, "TASK": -0.03}, {"member": "1/2 O removed and 1/2 N added for each outermost cation", "note": "It has doubts on the k-mesh.", "r²SCAN+rVV10": 0.21, "PBEsol": 0.19, "LDA": 0.2, "RPBE": 0.19, "TASK": 0.24}], "agreement": {"margin": 0.05, "all methods": {"on_each_member's_sign": {"agree": 3, "disagree": 0, "too_close_to_tell": 3}, "on_each_pair's_order": {"agree": 12, "disagree": 0, "too_close_to_tell": 3}}, "PBEsol against r²SCAN+rVV10": {"on_each_member's_sign": {"agree": 4, "disagree": 0, "too_close_to_tell": 2}, "on_each_pair's_order": {"agree": 12, "disagree": 0, "too_close_to_tell": 3}, "mean_difference": 0.02, "mean_absolute_difference_as_percent_of_the_mean_size": 16.4, "mean_absolute_difference_in_changes_between_members_as_percent_of_their_mean_size": 15.6}, "LDA against r²SCAN+rVV10": {"on_each_member's_sign": {"agree": 3, "disagree": 0, "too_close_to_tell": 3}, "on_each_pair's_order": {"agree": 12, "disagree": 0, "too_close_to_tell": 3}, "mean_difference": 0.03, "mean_absolute_difference_as_percent_of_the_mean_size": 18.2, "mean_absolute_difference_in_changes_between_members_as_percent_of_their_mean_size": 15.1}, "RPBE against r²SCAN+rVV10": {"on_each_member's_sign": {"agree": 4, "disagree": 0, "too_close_to_tell": 2}, "on_each_pair's_order": {"agree": 14, "disagree": 0, "too_close_to_tell": 1}, "mean_difference": 0.00833, "mean_absolute_difference_as_percent_of_the_mean_size": 8.2, "mean_absolute_difference_in_changes_between_members_as_percent_of_their_mean_size": 9.5}, "TASK against r²SCAN+rVV10": {"on_each_member's_sign": {"agree": 4, "disagree": 0, "too_close_to_tell": 2}, "on_each_pair's_order": {"agree": 14, "disagree": 0, "too_close_to_tell": 1}, "mean_difference": -0.0183, "mean_absolute_difference_as_percent_of_the_mean_size": 19.1, "mean_absolute_difference_in_changes_between_members_as_percent_of_their_mean_size": 17.3}}}, {"quantity": "the energy polarised upwards less downwards, in J/m²", "methods_and_checks": ["Each is a shorted, periodic stack at 0 K, relaxed in r²SCAN+rVV10 in VASP from one domain, with interfaces that the learned potential PET-MAD proposed. The other methods are single points on that structure. The electrodes are strained onto the film, by amounts and in cells that can differ between members. An alloy is one ordered arrangement. A stack with an electrode of pure Fe, Co or Ni has collinear spin, and any other has no spin, even if it's magnetic. These energies have no measured values to be checked against. Faces of nearly the same energy can have very different barriers, and the search can miss a lower one. Between HfO₂, Hf₀.₅Zr₀.₅O₂ and ZrO₂ on one electrode, beyond the usual shift between those films, 30% of the barriers differed by over 0.25 eV (14% of their mean), and the worst by 2.5 eV, which can reverse the change on switching. So such a difference may come from the face that was found, and not from the film or electrode."], "members": [{"member": "1/2 F added for each outermost cation", "note": "It has doubts on a distorted electrode.", "r²SCAN+rVV10": 0.47, "PBEsol": 0.48, "LDA": 0.47, "RPBE": 0.46}, {"member": "1/2 H added for each outermost cation", "r²SCAN+rVV10": 0.55, "PBEsol": 0.5, "LDA": 0.5, "RPBE": 0.49}, {"member": "1/2 N added for each outermost cation", "note": "The film is reconstructed at the face that the polarisation points towards, which can move a barrier by several tenths of an eV.", "r²SCAN+rVV10": 0.53, "PBEsol": 0.57, "LDA": 0.59, "RPBE": 0.44}, {"member": "1/2 O added and 1/2 H added for each outermost cation", "note": "It has doubts on a distorted electrode and a barrier that electrons in the film probably pin.", "r²SCAN+rVV10": 0.39, "PBEsol": 0.33, "LDA": 0.32, "RPBE": 0.33}, {"member": "1/2 O removed and 1/2 F added for each outermost cation", "r²SCAN+rVV10": -0.19, "PBEsol": -0.12, "LDA": -0.11, "RPBE": -0.15}, {"member": "1/2 O removed and 1/2 N added for each outermost cation", "note": "It has doubts on the k-mesh.", "r²SCAN+rVV10": 0.14, "PBEsol": 0.14, "LDA": 0.15, "RPBE": 0.07}], "agreement": {"margin": 0.03, "all methods": {"on_each_member's_sign": {"agree": 6, "disagree": 0}, "on_each_pair's_order": {"agree": 12, "disagree": 1, "too_close_to_tell": 2}}, "PBEsol against r²SCAN+rVV10": {"on_each_member's_sign": {"agree": 6, "disagree": 0}, "on_each_pair's_order": {"agree": 13, "disagree": 0, "too_close_to_tell": 2}, "mean_difference": 0.00167, "mean_absolute_difference_as_percent_of_the_mean_size": 10.1, "mean_absolute_difference_in_changes_between_members_as_percent_of_their_mean_size": 18.8}, "LDA against r²SCAN+rVV10": {"on_each_member's_sign": {"agree": 6, "disagree": 0}, "on_each_pair's_order": {"agree": 13, "disagree": 0, "too_close_to_tell": 2}, "mean_difference": 0.005, "mean_absolute_difference_as_percent_of_the_mean_size": 11.9, "mean_absolute_difference_in_changes_between_members_as_percent_of_their_mean_size": 22.0}, "RPBE against r²SCAN+rVV10": {"on_each_member's_sign": {"agree": 6, "disagree": 0}, "on_each_pair's_order": {"agree": 12, "disagree": 0, "too_close_to_tell": 3}, "mean_difference": -0.0417, "mean_absolute_difference_as_percent_of_the_mean_size": 14.5, "mean_absolute_difference_in_changes_between_members_as_percent_of_their_mean_size": 16.8}}}, {"quantity": "the energy of the change, with the film polarised upwards, in eV for each atom or OH added, removed or replaced, against the gases' molecules", "methods_and_checks": ["Each is a shorted, periodic stack at 0 K, relaxed in r²SCAN+rVV10 in VASP from one domain, with interfaces that the learned potential PET-MAD proposed. The other methods are single points on that structure. The electrodes are strained onto the film, by amounts and in cells that can differ between members. An alloy is one ordered arrangement. A stack with an electrode of pure Fe, Co or Ni has collinear spin, and any other has no spin, even if it's magnetic. These energies have no measured values to be checked against. Faces of nearly the same energy can have very different barriers, and the search can miss a lower one. Between HfO₂, Hf₀.₅Zr₀.₅O₂ and ZrO₂ on one electrode, beyond the usual shift between those films, 30% of the barriers differed by over 0.25 eV (14% of their mean), and the worst by 2.5 eV, which can reverse the change on switching. So such a difference may come from the face that was found, and not from the film or electrode."], "members": [{"member": "1/2 F added for each outermost cation", "note": "It has doubts on a distorted electrode.", "r²SCAN+rVV10": -3.7, "PBEsol": -3.24, "LDA": -3.65, "RPBE": -2.84}, {"member": "1/2 H added for each outermost cation", "r²SCAN+rVV10": 0.38, "PBEsol": 0.35, "LDA": 0.22, "RPBE": 0.57}, {"member": "1/2 N added for each outermost cation", "note": "The film is reconstructed at the face that the polarisation points towards, which can move a barrier by several tenths of an eV.", "r²SCAN+rVV10": -0.93, "PBEsol": -0.7, "LDA": -1.04, "RPBE": -0.31}, {"member": "1/2 O added and 1/2 H added for each outermost cation", "note": "It has doubts on a distorted electrode and a barrier that electrons in the film probably pin.", "r²SCAN+rVV10": -4.09, "PBEsol": -3.86, "LDA": -4.43, "RPBE": -3.15}, {"member": "1/2 O removed and 1/2 F added for each outermost cation", "r²SCAN+rVV10": 0.23, "PBEsol": 0.4, "LDA": 0.47, "RPBE": 0.31}, {"member": "1/2 O removed and 1/2 N added for each outermost cation", "note": "It has doubts on the k-mesh.", "r²SCAN+rVV10": 3.32, "PBEsol": 3.2, "LDA": 3.33, "RPBE": 3.16}], "agreement": {"margin": 0.05, "all methods": {"on_each_member's_sign": {"agree": 6, "disagree": 0}, "on_each_pair's_order": {"agree": 14, "disagree": 1}}, "PBEsol against r²SCAN+rVV10": {"on_each_member's_sign": {"agree": 6, "disagree": 0}, "on_each_pair's_order": {"agree": 14, "disagree": 0, "too_close_to_tell": 1}, "mean_difference": 0.157, "mean_absolute_difference_as_percent_of_the_mean_size": 9.8, "mean_absolute_difference_in_changes_between_members_as_percent_of_their_mean_size": 7.4}, "LDA against r²SCAN+rVV10": {"on_each_member's_sign": {"agree": 6, "disagree": 0}, "on_each_pair's_order": {"agree": 14, "disagree": 1}, "mean_difference": -0.0517, "mean_absolute_difference_as_percent_of_the_mean_size": 7.2, "mean_absolute_difference_in_changes_between_members_as_percent_of_their_mean_size": 7.2}, "RPBE against r²SCAN+rVV10": {"on_each_member's_sign": {"agree": 6, "disagree": 0}, "on_each_pair's_order": {"agree": 15, "disagree": 0}, "mean_difference": 0.422, "mean_absolute_difference_as_percent_of_the_mean_size": 22.5, "mean_absolute_difference_in_changes_between_members_as_percent_of_their_mean_size": 16.4}}}, {"quantity": "the energy of the change, with the film polarised downwards, in eV for each atom or OH added, removed or replaced, against the gases' molecules", "methods_and_checks": ["Each is a shorted, periodic stack at 0 K, relaxed in r²SCAN+rVV10 in VASP from one domain, with interfaces that the learned potential PET-MAD proposed. The other methods are single points on that structure. The electrodes are strained onto the film, by amounts and in cells that can differ between members. An alloy is one ordered arrangement. A stack with an electrode of pure Fe, Co or Ni has collinear spin, and any other has no spin, even if it's magnetic. These energies have no measured values to be checked against. Faces of nearly the same energy can have very different barriers, and the search can miss a lower one. Between HfO₂, Hf₀.₅Zr₀.₅O₂ and ZrO₂ on one electrode, beyond the usual shift between those films, 30% of the barriers differed by over 0.25 eV (14% of their mean), and the worst by 2.5 eV, which can reverse the change on switching. So such a difference may come from the face that was found, and not from the film or electrode."], "members": [{"member": "1/2 F added for each outermost cation", "note": "It has doubts on a distorted electrode.", "r²SCAN+rVV10": -4.48, "PBEsol": -4.04, "LDA": -4.43, "RPBE": -3.61}, {"member": "1/2 H added for each outermost cation", "r²SCAN+rVV10": -0.53, "PBEsol": -0.48, "LDA": -0.6, "RPBE": -0.24}, {"member": "1/2 N added for each outermost cation", "note": "The film is reconstructed at the face that the polarisation points towards, which can move a barrier by several tenths of an eV.", "r²SCAN+rVV10": -1.8, "PBEsol": -1.65, "LDA": -2.01, "RPBE": -1.04}, {"member": "1/2 O added and 1/2 H added for each outermost cation", "note": "It has doubts on a distorted electrode and a barrier that electrons in the film probably pin.", "r²SCAN+rVV10": -4.73, "PBEsol": -4.4, "LDA": -4.95, "RPBE": -3.7}, {"member": "1/2 O removed and 1/2 F added for each outermost cation", "r²SCAN+rVV10": 0.54, "PBEsol": 0.6, "LDA": 0.65, "RPBE": 0.55}, {"member": "1/2 O removed and 1/2 N added for each outermost cation", "note": "It has doubts on the k-mesh.", "r²SCAN+rVV10": 3.09, "PBEsol": 2.97, "LDA": 3.08, "RPBE": 3.04}], "agreement": {"margin": 0.05, "all methods": {"on_each_member's_sign": {"agree": 6, "disagree": 0}, "on_each_pair's_order": {"agree": 15, "disagree": 0}}, "PBEsol against r²SCAN+rVV10": {"on_each_member's_sign": {"agree": 6, "disagree": 0}, "on_each_pair's_order": {"agree": 15, "disagree": 0}, "mean_difference": 0.152, "mean_absolute_difference_as_percent_of_the_mean_size": 7.6, "mean_absolute_difference_in_changes_between_members_as_percent_of_their_mean_size": 6.7}, "LDA against r²SCAN+rVV10": {"on_each_member's_sign": {"agree": 6, "disagree": 0}, "on_each_pair's_order": {"agree": 15, "disagree": 0}, "mean_difference": -0.0583, "mean_absolute_difference_as_percent_of_the_mean_size": 4.4, "mean_absolute_difference_in_changes_between_members_as_percent_of_their_mean_size": 4.5}, "RPBE against r²SCAN+rVV10": {"on_each_member's_sign": {"agree": 6, "disagree": 0}, "on_each_pair's_order": {"agree": 15, "disagree": 0}, "mean_difference": 0.485, "mean_absolute_difference_as_percent_of_the_mean_size": 19.8, "mean_absolute_difference_in_changes_between_members_as_percent_of_their_mean_size": 15.2}}}]}